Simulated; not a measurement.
{"formula": "Sr2Mg2Pt", "space_group": "C2/c", "property": "optical response and colour of a metal", "method": {"name": "r²SCAN", "program": "dft", "known_error": "In our tests on 21 metals, its reflectance near 633 nm missed the measured one by 4 percentage points in the median, but by 19 to 28 in copper, TiN and AuAl₂, and in an earlier test by 38 in VN."}, "notes": ["The spectrum is that of independent particles, without local fields or spin–orbit coupling. The free electrons' damping isn't calculated, but taken as 0.1 eV. The transitions between bands are smeared by 0.1 eV, and their lifetimes, which would smooth peaks and dips, are left out.", "A reflectance is a flat surface's at normal incidence, and the colour is that of its mirror reflection in daylight. They and ε are means over polarisations. The film is free-standing and has that mean ε, and the sunlight is AM1.5G. The sphere is far smaller than the wavelength, and a value for a range is a mean over photon energy.", "The lowest plasmon is taken as the first energy at which ε₁ rises through zero with an ε₂ under 2, or under 5 if that zero is sharp. The strongest peak of energy loss can lie far higher. Over 8 eV ε₁ often grazes zero, so the plasmon can be many eV wide, and another zero could have counted. Its energy hasn't been tested against measurement."], "values": {"unscreened_plasma_energy_of_free_electrons_eV": 2.93, "least_unscreened_plasma_energy_over_polarisations_eV": 2.42, "polarisation_of_plasmon_and_onset": "in the direction in which the crystal conducts best", "lowest_plasmon_eV": 8.52, "interband_onset_eV": null, "reflectance_percent": {"450 nm": 49, "550 nm": 57, "633 nm": 63, "650 nm": 64}, "permittivity_at_633_nm": {"ε1": -7.3, "ε2": 9.9}, "interband_ε2": {"0.5 eV": 76, "0.75 eV": 46, "1 eV": 29, "1.25 eV": 24, "1.5 eV": 17, "2 eV": 9.5, "3 eV": 5.7, "5 eV": 2.6}, "plasmonic_quality_−ε1/ε2_at_633_nm": 0.74, "colour_CIELAB": {"L*": 81, "a*": 1, "b*": 8, "C*": 8}, "sunlight_absorbed_by_an_opaque_piece_percent": 37, "daylight_through_a_10_nm_film_percent": 42, "width_of_hyperbolic_range_eV": 0.0, "absorption_of_a_small_sphere_in_water_um2_per_um3": {"400 to 700 nm": 36, "700 to 1350 nm": 6.0}, "mean_interband_ε2_from_800_to_2500_nm": 35}, "structure": {"cell": {"a": 12.556, "b": 6.756, "c": 7.265, "beta": 106.66}, "sites": [["Sr", "8f", 0.1468, 0.0779, 0.1318], ["Mg", "8f", 0.098, 0.4136, 0.4742], ["Pt", "4e", 0, 0.7169, 0.25]], "relaxed_in": "r²SCAN", "starting_structure": "a calculated one from the Alexandria database"}, "ground_state": {"method": "r²SCAN", "program": "dft", "energy_above_hull_meV_per_atom": 91, "magnetic_order": "none"}, "notes_on_the_results": {"notes": ["The free electrons' plasma energy is 2.93 eV (3.5 at 25° from c, 2.8 along b and 2.4 at 42° from a). The plasmon is given for light polarised in the direction in which the crystal conducts best. With the transitions between bands, the lowest plasmon lies at 8.52 eV, where that polarisation's ε₁ rises through zero and ε₂, with the free electrons' part, is 1.0.", "For light polarised in the direction in which the crystal conducts best, the ε₂ of the transitions between bands is already over 1 at 0.3 eV, the lowest energy that is looked at, so no onset is given. A clear window, in which it stays under 1 just above the plasmon, is looked for only where the plasmon lies under 5 eV.", "At 633 nm, by axis, ε is −9.6 + 7.3i at 13° from c, −6.6 + 8.9i at 30° from a and −5.8 + 13i along b. Depending on the polarisation, the reflectance runs from 58 to 70%, a contrast of 13 points by the unrounded values.", "Between 0.5 and 5 eV, a small sphere of it in water absorbs with its most prominent peak at 4.70 eV, where its cross-section for each volume is 133 μm² per μm³ and ε is −2.3 + 2.6i for the polarisation that absorbs most. The sphere's plasmon needs ε₁ near −3.5 and a small ε₂."]}, "run_times": {"this_property": ["r²SCAN single point with independent-particle optics (10 atoms, 245 k-points, 169 bands, k·p interpolation between the k-points): 45 s on 16 vCPUs (AMD EPYC)."]}}